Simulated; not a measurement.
{"formula": "KYGeSe3", "space_group": "P2_1/m", "property": "relaxed structure and formation energy", "method": {"name": "r²SCAN+rVV10", "program": "dft"}, "notes": ["A learned potential took the relaxation's first steps, and DFT finished it. No distortion of lower symmetry was looked for, except any that an order of spins or orbitals brings, so the crystal may be unstable against one.", "The hull is built from a list of measured and predicted phases of these elements, in the same method. Most of those were relaxed by a learned potential and then loosely by DFT, which in a few left the potential's cell as it was.", "In our tests the cohesive energies of 22 transition metals missed by 0.4 eV per atom on average, and a compound carries its elements' errors in proportion.", "A label such as Se1 counts that element's sites, in the structure's order.", "The formation energy is relative to bcc K, hcp Y (ferromagnetic in r²SCAN+rVV10, unlike the real metal; the moments lower that metal by about 40 meV per Y atom), diamond Ge and trigonal Se.", "Our list of phases has no other structure of this formula, so none was compared.", "The gap in r²SCAN+rVV10 is typically 20 to 30% too narrow, by our tests."], "structure": {"cell": {"a": 8.449, "b": 4.006, "c": 10.829, "beta": 108.07}, "sites": [["K", "2e", 0.2346, 0.25, 0.281], ["Y", "2e", 0.6386, 0.25, 0.1571], ["Ge", "2e", 0.1271, 0.25, 0.5562], ["Se", "2e", 0.1038, 0.25, 0.7761], ["Se", "2e", 0.609, 0.25, 0.8904], ["Se", "2e", 0.6653, 0.25, 0.4293]], "relaxed_in": "r²SCAN+rVV10", "before_relaxation": {"source": "a calculated one from the Alexandria database", "space_group": "P2_1/m", "cell": {"a": 8.636, "b": 4.056, "c": 11.078, "beta": 108.55}, "sites": [["K", "2e", 0.2343, 0.25, 0.2766], ["Y", "2e", 0.6387, 0.25, 0.1556], ["Ge", "2e", 0.1282, 0.25, 0.5594], ["Se", "2e", 0.1066, 0.25, 0.778], ["Se", "2e", 0.6051, 0.25, 0.8915], ["Se", "2e", 0.6672, 0.25, 0.4244]]}}, "values": {"formation_energy_eV_per_atom": -1.419, "energy_above_hull_meV_per_atom": 34, "cohesive_energy_eV_per_atom": 4.32, "band_gap_eV": 1.18, "gap_is_direct": false, "least_direct_gap_eV": 1.24, "density_g_per_cm3": 4.17, "volume_Å3_per_atom": 29.04, "magnetic_order": "none", "dimensions_of_bonding": 3, "is_polar": false, "nearest_neighbours_Å": {"Ge–Se": 2.45, "Y–Se": 2.82, "K–Se": 3.28}, "neighbours": {"K": "7 Se at 3.28 to 3.59 Å and 1 Ge at 3.37 Å", "Y": "6 Se at 2.82 to 2.89 Å [YSe₆ octahedron, angles 86 to 94°]", "Ge": "3 Se (1 at 2.45 and 2 at 2.63 Å) and 2 Ge at 2.91 Å [GeSe₃, with angles of 99 and 101°]", "Se1": "1 Ge at 2.45 Å, 2 Y at 2.88 Å and 2 K at 3.39 Å", "Se2": "3 Y (1 at 2.82 and 2 at 2.83 Å) and 2 K at 3.28 Å", "Se3": "2 Ge at 2.63 Å, 1 Y at 2.89 Å and 3 K (1 at 3.49 and 2 at 3.59 Å)"}, "shortest_distances_of_other_pairs_Å": {"Y–Ge": 3.71}, "lowest_mixture_of_other_formulas": [{"formula": "KYSe2", "space_group": "R-3m", "share_of_atoms": 0.667, "formation_energy_eV_per_atom": -2.06, "structure_is_by_analogy": true}, {"formula": "GeSe", "space_group": "R-3m", "share_of_atoms": 0.333, "formation_energy_eV_per_atom": -0.242, "structure_is_from": "Alexandria"}], "energy_above_that_mixture_meV_per_atom": 34}, "notes_on_the_results": {"notes": ["Through its 6 Se, Y shares edges with 4 Y and 2 Ge. Through its 3 Se, Ge shares edges with 2 Y, and corners with 2 Ge (Ge–Se–Ge 99°). That count leaves out K.", "The GeSe in the mixture lies 29 meV per atom below a measured form, which is in space group Pnma (COD 1528768).", "No moments survive from a start with parallel spins.", "The band gap is indirect, from a point near k = (0.47, 0.11, −0.44) to Γ. The least direct gap lies at Γ. Here k is in the reciprocal axes of the conventional cell."], "on_the_method": {"known_error": "On compounds with a large volume per atom in our tests, it missed measured formation enthalpies by 0.06 eV per atom and volumes by 1.7% on average. Its competing phases and elements may have used any of our builds. Put on one zero, their energies agreed within 0.13 meV per atom in nine of ten, but about one magnetic run in fifty ended in another state."}}, "run_times": {"relaxation_and_ground_state": ["The learned potential PET-MAD, first guess at the structure, which DFT may not use (12 atoms): 12 s on 4 vCPUs (AMD EPYC).", "r²SCAN+rVV10 single point (12 atoms, 30 k-points, spin-polarised): 30 s on 4 vCPUs (Intel Xeon).", "r²SCAN+rVV10 single point (12 atoms, 120 k-points): 11 s on 16 vCPUs (Intel Xeon).", "r²SCAN+rVV10 relaxation (12 atoms, 30 k-points, 7 steps): 11 s on 16 vCPUs (Intel Xeon).", "r²SCAN+rVV10 single point with band energies, 2 runs (12 atoms, 30 k-points): 11 s (bands at 29 k-points) and 13 s (bands at 72 k-points) on 16 vCPUs (Intel Xeon).", "r²SCAN+rVV10 single point with band energies (12 atoms, 30 k-points, bands at 15 k-points): 20 s on 4 vCPUs (Intel Xeon).", "Together these used 16 vCPU-minutes."]}}